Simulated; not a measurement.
{"fragment": "CH3CH2I", "formula": "C2H5I", "covered_by": "(Cp)*, 3 in the cell, or 1.9 a nm²", "abbreviations": {"Cp": "cyclopentadienyl, C5H5"}, "face": "Rh(111)", "about": "Part of a network of reactions for the thermal atomic layer deposition of Rh on itself. The slab was cut from the crystal at rev-vdW-DF2's lattice (a = 3.811 Å), and is 6.6 Å thick, with its lowest 50% of atoms held. In rev-vdW-DF2's tests of this slab with Cl, CO and an adatom, a finer k-mesh than the energies' moved an energy of adsorption by up to 0.01 eV (0.6%), a wider cell (where the site was the same) by 0.04 eV (2.1%), and more held layers by 0.06 eV (3.0%), where the percentages are of those energies' mean size. The clean slab has no moment in rev-vdW-DF2, but r²SCAN+rVV10 has a magnetic state that is 3 meV an atom lower, which isn't used.", "method": "Plane-wave PAW DFT in our DFT code. rev-vdW-DF2 made the structures and vibrations, from starts that learned potentials proposed, and r²SCAN+rVV10, optB88-vdW and RPBE are single points on those structures. optB88-vdW is close kin to rev-vdW-DF2, so their agreement shows little. RPBE has no dispersion, so it binds large fragments too weakly, to the slab and to each other. A star marks what is adsorbed. Energies are electronic, with no zero-point energy unless they say so. PET-MAD ran with D3 dispersion. The slab is Rh100, with its lowest 50 atoms held, in a cell of 1.57 nm² by 25 Å, with a dipole correction. Its k-mesh is 2×2 shifted for structures and 3×3 for energies, which are extrapolated from a Gaussian smearing of 0.2 eV. Each energy had a search for lower electronic states. rev-vdW-DF2's also tested for a magnet, and the other methods have spin only where it found one. In a bond or a structure the slab's atoms are marked (s) and the layer's (l), and z is from the slab's highest atom under the layer alone. Atoms count as bonded within 1.22 times the sum of their covalent radii plus 0.1 Å, and hollows of different stacking aren't told apart. Wavenumbers are with the slab held still, so by the reduced mass the stretch of a bond to one of its atoms is too low, by up to about half where that atom is much the lighter. The layer is held still too, so the stretch of a heavy atom's bond to one of its light atoms can be several times too low. The layer's copies are spectators, and whatever the equation names is added to them. Every structure has that same count, which stay whole on the slab but are arranged anew, and its energy is taken against the layer alone, as its own search arranged it, which needn't be the lowest way. What is added can squeeze the spectators into the rest of a small cell, which can cost more than on a wide face at this coverage. Only a metal atom that is added, bare or in a complex, may bond to spectators, and not if one of its ligands is their like. Any other bond to one counts as another species, and so as another step. Whether such a layer would form, or last at a process's temperature, isn't tested here.", "the_layer_alone_in_rev-vdW-DF2": {"copies_by_their_bonds": {"C to 1 Rh (×5)": 3}}, "known_errors": ["Against 9 binding energies of H, O and small molecules on Ru, Rh and Ir, derived from measurements, the mean absolute error was 0.33 eV (29% of the mean size) in rev-vdW-DF2, 0.49 (43%) in r²SCAN+rVV10, 0.33 (29%) in optB88-vdW and 0.29 (25%) in RPBE. In rev-vdW-DF2, all of them were too strong. RPBE's error is mostly that of NH₃ and two alkanes, which it binds too weakly or not at all. In rev-vdW-DF2, 7 differences between them of over 0.2 eV (0.61 on average) were 25% off, and 100% had the right sign. So rev-vdW-DF2 missed our pass mark (0.2 eV and 25%, with differences under 50% off and 85% right in sign). Trends between faces are barely tested. No measured case had a halogen, a precursor or a large ligand, or was on Mo or a compound.", "That check is of clean faces. Among spectators only two values were checked, water's binding among O on Ru and CO's barrier to burning among O on Rh (with 0.44 of a layer, against the measured 0.5), and the mean absolute error was 0.18 eV (20% of the mean size) in rev-vdW-DF2, 0.33 (37%) in r²SCAN+rVV10, 0.18 (21%) in optB88-vdW and 0.27 (30%) in RPBE. These are too few for a pass.", "A lower arrangement may exist. A fragment that is no step's reactant has seldom had such a start.", "Of 161 random states and tops on covered faces, a search twice as long from another seed found one lower by over 0.1 eV for 29 (18%), by 1.12 eV at most, and only a higher one for 25. It found one for 1 of the 2 that had none.", "In 14 random cases with no spin in the narrower cells, VASP's r²SCAN+rVV10 gave the saddles' heights over their two ends within 0.008 eV of this program's on average (1.0% of their mean size), and 0.04 eV at worst."], "search": "The learned potential PET-MAD relaxed 73 starts, and then 32 changes to the lowest. Another learned potential relaxed the lowest again. DFT relaxed 4 of the proposed structures.", "reaction": "CH3CH2I(g) → CH3CH2I*", "its_energy_eV": {"covered": {"rev-vdW-DF2": -1.13, "r²SCAN+rVV10": -1.35, "optB88-vdW": -1.15, "RPBE": 0.13, "range": "1.48 eV, 157% of their mean size (0.22 eV without RPBE)", "signs": "differ, but only by RPBE's"}, "clean": {"rev-vdW-DF2": -1.34, "r²SCAN+rVV10": -1.57, "optB88-vdW": -1.32, "RPBE": -0.32}}, "rise_from_the_clean_face_eV": {"rev-vdW-DF2": 0.21, "r²SCAN+rVV10": 0.22, "optB88-vdW": 0.17, "RPBE": 0.45, "range": "0.28 eV, 107% of their mean size (0.05 eV without RPBE)", "signs": "agree"}, "in_rev-vdW-DF2": {"bonded": "I to 3 Rh", "bonded_on_the_clean_face": "I to 3 Rh", "bonds_to_the_slab_Å": {"I8–Rh(s)": [2.67, 2.68, 3.12]}, "own_bonds_Å": {"C1–H2": 1.1, "C1–H3": 1.1, "C1–H4": 1.11, "C1–C5": 1.5, "C5–H6": 1.1, "C5–H7": 1.1, "C5–I8": 2.29}, "bader_charge_e": 0.14, "bader_charges_e": {"C1": 0.02, "H2": -0.0, "H3": 0.01, "H4": 0.02, "C5": -0.14, "H6": 0.05, "H7": 0.02, "I8": 0.16}, "work_function_eV": {"the_layer_alone": 4.02, "with_it": 3.72}, "wavenumbers_cm-1": "25 41 62 81 101 114 216 245 366 700 893 924 1022 1117 1194 1346 1399 1418 1419 2855 2932 2944 2986 3037", "to_the_nearest_spectators_Å": ["H4–H(l) 2.91", "I8–H(l) 3.26", "I8–H(l) 3.39"], "structure_Å": "C1 0.00 0.00 3.42; H2 0.51 0.73 4.06; H3 0.12 -1.00 3.87; H4 0.51 -0.02 2.43; C5 -1.46 0.30 3.25; H6 -1.99 -0.39 2.57; H7 -2.02 0.46 4.18; I8 -1.74 2.29 2.15; Rh(s) -3.12 2.00 -0.12; Rh(s) -0.38 1.99 -0.12; Rh(s) -1.74 4.35 -0.18; H(l) 3.37 -0.54 2.52; H(l) -0.15 5.12 2.44; H(l) -3.13 5.37 2.45"}, "notes": ["Some of the clean face's values are from a cell of another width."], "run_times": ["a search for a fragment's layers with the learned potential PET-MAD (160 atoms): 1,438 s on 16 vCPUs (AMD EPYC).", "anneals by molecular dynamics, and relaxations with a learned potential, and not DFT (130 atoms): 100 s on one shared H100.", "relaxations with a learned potential, and not DFT, 2 runs (130 to 138 atoms): 1 to 3 s each on one shared H100.", "rev-vdW-DF2 relaxation of a slab in our DFT code, 8 runs (130 to 138 atoms): 118 to 1,305 s each on 16 vCPUs (AMD EPYC, Intel Xeon).", "rev-vdW-DF2 single point on a slab in our DFT code, with a search for lower electronic states, 3 runs (130 to 138 atoms): 117 to 1,152 s each on 16 vCPUs (AMD EPYC).", "a search for a fragment's poses with the learned potential PET-MAD (108 atoms): 525 s on 16 vCPUs (Intel Xeon).", "a search for a fragment's poses among spectators with the learned potential PET-MAD (138 atoms): 667 s on 16 vCPUs (AMD EPYC).", "r²SCAN+rVV10 single point on a slab in our DFT code, with a search for lower electronic states, 2 runs (130 to 138 atoms): 287 to 564 s each on 16 vCPUs (AMD EPYC, Intel Xeon).", "optB88-vdW single point on a slab in our DFT code, with a search for lower electronic states, 2 runs (130 to 138 atoms): 89 to 414 s each on 16 vCPUs (AMD EPYC, Intel Xeon).", "RPBE single point on a slab in our DFT code, with a search for lower electronic states, 2 runs (130 to 138 atoms): 79 to 84 s each on 16 vCPUs (AMD EPYC).", "rev-vdW-DF2 force constants of an adsorbate by finite differences in our DFT code, 2 runs (138 atoms): 821 to 1,055 s each on 16 vCPUs (AMD EPYC)."]}